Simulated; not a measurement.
{"formula": "PtAl", "space_group": "P2_13", "property": "Bader charges", "method": {"name": "r²SCAN, with Bader's analysis of the density", "program": "our DFT code", "known_error": "In our tests on over 100 crystals, our DFT code's and VASP's mean charges of an element differed by 0.01 e in the median, and by about 0.3 e at most, in perchlorates, where our DFT code's match a calculation with all the electrons."}, "notes": ["A Bader charge is not an oxidation state: in a salt it's usually smaller, and in an alloy it also counts how the atoms share the space.", "Our own script averages the atoms' charges, and gives any maximum of the density on a bond between two like atoms of a non-metal or metalloid to those atoms.", "Electrons between the atoms, as in an electride, count as an atom's unless the density has a maximum there.", "The values leave out spin–orbit coupling."], "caution": "The crystal's structure or ground state is in some doubt; see the notes after the results.", "values": {"mean_charges_e": {"Pt": -2.17, "Al": 2.17}, "mean_basin_volumes_Å3": {"Pt": 24.0, "Al": 5.0}}, "structure": {"cell": {"a": 4.879}, "sites": [["Pt", "4a", 0.0951, 0.0951, 0.0951], ["Al", "4a", 0.4059, 0.4059, 0.4059]], "relaxed_in": "r²SCAN", "starting_structure": "a calculated one from the Materials Project"}, "ground_state": {"method": "r²SCAN", "program": "our DFT code", "energy_above_hull_meV_per_atom": 0, "magnetic_order": "none"}, "notes_on_the_results": {"notes": ["The remaining notes are on the crystal's structure and ground state.", "Learned potentials relaxed some other structures of this formula and put them higher, and DFT didn't calculate them, so one may still be lower.", "Spin–orbit coupling takes the ground state's density of states at the Fermi level from 0.14 to 0.17 per eV per atom."]}, "run_times": {"this_property": ["Our DFT code, r²SCAN single point with Bader charges (8 atoms, 686 k-points): 52 s on 4 vCPUs (Intel Xeon)."]}}